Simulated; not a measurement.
{"material": "amorphous SiO₂/largely crystalline HfO₂ with an oxide layer of 75% Tl and 25% La", "family": "dipole layers between amorphous silica and largely crystalline hafnia", "design": {"dopant": "Tl", "codopant": "La", "share": 25}, "added_cations_1e14_per_cm2": {"La": 1.81, "Tl": 5.44}, "method": "Learned potentials made this structure. NEP89 quenched the two films, and PET-MAD relaxed them, and then, with every mass set to 25 u, melted the middle of the stack at 5000 K, held it at 3200 K for 4.5 ps, cooled it to 1400 K in 9 ps and then to 100 K, and relaxed it. r²SCAN at 500 eV (PAW, Γ point, dipole correction) then relaxed it for up to 12 steps, towards 0.12 eV/Å. Atoms tagged 0 stayed where the potentials put them, and those tagged 2 moved as one body. The undoped stacks' and crystalline oxides' values were calculated beforehand in the DFT code, with the same PAW files. A threshold shift is the vacuum step of a blank, which is the same stack with a layer of HfO₂, less this stack's.", "check_against_measurements": "This method missed its check: for six elements, differences between mean shifts were 0.32 V off, where 0.25 was allowed and predicting no change gives 0.44. That supports a large change's direction, and not its size. The other quantities are unchecked. No measured shift was compared for Tl.", "limits": "There is no silicon channel, gate metal or fixed charge, and the layer was put at the interface by hand. The potentials have no explicit long-range electrostatics. PET-MAD's energies favour large dipoles more than r²SCAN's do, so it probably exaggerates differences between layers. The slab's free faces can set its gap. The melt's height is fixed by an assumed volume for each oxide, which the added thickness mostly repeats.", "note": "This is one small glass. Its step scatters from glass to glass by 0.6 to 1.2 V, depending on the layer, so only the mean of many is a prediction. A state's shares are as the DFT code divides it among the atoms, and another division would give other shares.", "zero_of_the_shifts": "The blank only adds HfO₂ to HfO₂, which should shift nothing, yet its vacuum step lies 0.26 ± 0.05 V from that of the stack with no layer, for an unknown cause. So the zero of these shifts is unsure by about that much, and those from the blank were mostly more negative than the measured ones.", "threshold_shift_of_all_cells_V": {"mean": -1.09, "standard_error": 0.087, "cells": 125, "mean_from_the_stack_with_no_layer": -0.82}, "r2SCAN": {"vacuum_step_hafnia_less_silica_eV": 1.486, "slab_gap_eV": 2.69, "highest_filled_state_shares": {"O": 0.75, "Si": 0.0, "Hf": 0.05, "Tl": 0.2, "La": 0.0}, "lowest_empty_state_shares": {"O": 0.58, "Si": 0.4, "Hf": 0.0, "Tl": 0.01, "La": 0.0}, "threshold_shift_V": -3.104, "largest_force_left_eV_per_angstrom": 0.06, "dopants": {"La": {"effective_coordination_number": 4.85, "oxygen_bond_angstrom": 2.389, "share_of_its_oxygens_on_Si": 0.4, "share_of_its_oxygens_on_Hf": 0.7}, "Tl": {"effective_coordination_number": 4.21, "oxygen_bond_angstrom": 2.723, "share_of_its_oxygens_on_Si": 0.52, "share_of_its_oxygens_on_Hf": 0.56}}, "Si_O_Si_bridges": 44, "oxygens_on_one_Si": 8, "O_O_bonds": 0}, "structure_from_the_learned_potentials": {"cell_angstrom": [10.5, 10.5, 30.0], "elements": "O O O O O O Si Si O Si Si O Si Si O O O Si O O O O O Si O Si O O O O O O Si O O Si Si Si O Si O O O O Si O O O Si O O Si Si Si O Si O O O Si O Si O O O Si O O O Si O O O Hf O Hf O O Hf O O O O O Hf Hf O O O O O O Hf O Hf O O O O Hf O O O O O O Hf Hf Hf Hf O O Hf O O O Hf Hf O O O Hf O O O Hf Hf Hf O Hf O O O Hf Hf O O Hf O O O O O Hf O Tl O La Tl O Tl Tl Tl O O Tl O La", "tags": "01001011010111000000111110000110010111011001010100001110001000111111111121122112221212221211211211112221111212112222212221212222212112111211211111111111111111", "positions_angstrom": [[6.141, 8.973, 7.745], [10.323, 3.396, 12.413], [9.391, 1.949, 9.505], [10.166, 5.298, 6.699], [0.927, 7.837, 10.328], [6.963, 2.756, 8.858], [8.316, 3.206, 9.618], [2.183, 8.363, 13.423], [1.742, 6.793, 5.927], [4.328, 8.756, 11.033], [8.683, 5.002, 7.305], [8.707, 0.482, 11.482], [8.73, 3.578, 12.582], [2.605, 2.537, 15.994], [5.403, 3.307, 6.9], [3.148, 7.397, 8.104], [1.824, 9.548, 8.428], [3.17, 6.574, 6.699], [3.683, 3.306, 8.878], [4.172, 9.455, 9.494], [5.62, 9.305, 11.902], [8.2, 2.269, 13.4], [9.051, 7.171, 11.511], [3.616, 3.206, 10.556], [4.532, 7.175, 10.678], [0.199, 6.823, 6.449], [8.494, 9.266, 7.021], [4.538, 7.1, 5.971], [6.724, 8.22, 5.45], [4.149, 1.882, 11.166], [2.015, 4.653, 13.196], [7.877, 6.436, 7.084], [0.592, 8.653, 9.015], [1.984, 3.422, 10.784], [10.077, 9.801, 9.498], [9.019, 0.404, 9.952], [0.175, 7.05, 11.513], [6.45, 9.026, 13.326], [7.638, 0.006, 9.259], [7.774, 6.422, 12.192], [5.542, 9.191, 14.634], [3.407, 5.007, 6.951], [8.854, 4.558, 8.878], [0.745, 7.658, 12.899], [5.357, 8.448, 6.388], [8.308, 5.105, 13.063], [4.016, 9.436, 6.73], [1.995, 1.762, 14.66], [8.147, 7.855, 6.239], [7.968, 3.675, 6.62], [6.979, 1.038, 6.912], [7.304, 10.127, 7.733], [0.883, 0.544, 14.596], [5.267, 5.775, 10.376], [7.677, 10.106, 13.576], [4.506, 4.257, 7.866], [0.11, 7.644, 7.851], [5.345, 5.358, 8.78], [7.059, 7.494, 13.177], [3.329, 9.028, 8.178], [9.567, 7.525, 5.471], [6.842, 2.643, 7.248], [7.993, 3.473, 11.141], [10.276, 0.611, 13.411], [3.062, 8.833, 12.082], [8.713, 0.738, 13.062], [4.406, 4.579, 11.065], [2.785, 4.12, 15.785], [6.746, 5.923, 11.034], [1.156, 4.225, 11.946], [2.784, 7.241, 14.381], [1.74, 9.686, 14.283], [10.382, 3.477, 24.548], [1.554, 9.477, 20.248], [6.883, 0.088, 18.499], [10.381, 10.167, 23.023], [5.131, 9.049, 22.736], [5.388, 3.729, 18.636], [5.275, 3.185, 20.554], [5.13, 6.327, 22.536], [5.132, 3.797, 22.726], [6.879, 3.478, 24.546], [2.101, 1.68, 19.805], [8.631, 9.052, 22.73], [5.448, 9.803, 19.776], [6.881, 4.916, 23.017], [10.383, 6.283, 24.488], [10.379, 1.034, 24.5], [2.06, 5.008, 19.062], [1.63, 9.047, 22.731], [3.442, 3.971, 20.945], [4.808, 1.39, 19.44], [1.63, 7.575, 24.12], [3.514, 9.76, 20.722], [6.488, 2.075, 17.996], [8.632, 3.802, 22.734], [6.182, 7.869, 19.843], [10.409, 4.884, 20.893], [1.014, 7.647, 19.895], [7.988, 7.531, 20.488], [5.138, 1.076, 22.539], [8.631, 6.33, 22.534], [3.378, 8.723, 24.55], [7.019, 10.135, 20.995], [4.552, 9.731, 17.863], [0.101, 6.751, 17.115], [10.024, 2.503, 17.169], [1.631, 2.328, 24.125], [8.635, 3.866, 19.944], [5.13, 7.576, 24.123], [9.441, 0.85, 18.313], [1.7, 9.903, 18.332], [10.383, 4.914, 23.017], [3.381, 6.281, 24.492], [1.635, 6.324, 22.534], [10.379, 8.725, 24.547], [3.381, 10.162, 23.022], [6.16, 9.827, 16.521], [6.88, 6.284, 24.491], [6.881, 8.726, 24.549], [8.632, 1.082, 22.539], [1.427, 3.454, 20.303], [1.633, 3.795, 22.73], [10.414, 10.273, 20.969], [3.382, 3.475, 24.547], [3.382, 4.913, 23.017], [8.63, 7.58, 24.119], [5.132, 2.33, 24.121], [3.383, 1.033, 24.491], [8.71, 0.638, 20.184], [1.627, 1.075, 22.542], [6.815, 4.606, 20.911], [10.41, 3.918, 18.592], [6.881, 10.168, 23.024], [3.076, 0.893, 18.274], [3.919, 1.776, 16.588], [6.618, 1.204, 16.2], [8.631, 2.329, 24.126], [1.621, 2.205, 17.268], [9.859, 2.393, 20.529], [6.885, 1.035, 24.499], [7.703, 8.628, 16.592], [7.256, 2.232, 20.069], [0.34, 6.022, 18.965], [10.492, 0.578, 15.936], [4.78, 1.574, 13.421], [8.119, 3.264, 17.886], [0.939, 5.485, 15.177], [3.787, 6.795, 20.346], [8.682, 6.053, 19.342], [4.1, 5.435, 17.524], [7.768, 6.016, 16.688], [4.336, 5.436, 13.892], [0.514, 5.518, 11.201], [10.136, 3.73, 15.636], [1.244, 2.564, 8.147], [8.896, 8.89, 19.519], [9.821, 9.23, 17.34]]}, "structure_after_r2SCAN": {"cell_angstrom": [10.5, 10.5, 30.0], "elements": "O O O O O O Si Si O Si Si O Si Si O O O Si O O O O O Si O Si O O O O O O Si O O Si Si Si O Si O O O O Si O O O Si O O Si Si Si O Si O O O Si O Si O O O Si O O O Si O O O Hf O Hf O O Hf O O O O O Hf Hf O O O O O O Hf O Hf O O O O Hf O O O O O O Hf Hf Hf Hf O O Hf O O O Hf Hf O O O Hf O O O Hf Hf Hf O Hf O O O Hf Hf O O Hf O O O O O Hf O Tl O La Tl O Tl Tl Tl O O Tl O La", "tags": "01001011010111000000111110000110010111011001010100001110001000111111111121122112221212221211211211112221111212112222212221212222212112111211211111111111111111", "positions_angstrom": [[6.141, 8.973, 7.745], [10.342, 3.326, 12.304], [9.391, 1.949, 9.505], [10.166, 5.298, 6.699], [0.954, 7.788, 10.282], [6.963, 2.756, 8.858], [8.314, 3.2, 9.627], [2.266, 8.163, 13.382], [1.742, 6.793, 5.927], [4.379, 8.731, 11.028], [8.683, 5.002, 7.305], [8.734, 0.48, 11.48], [8.766, 3.489, 12.578], [2.844, 2.153, 15.926], [5.403, 3.307, 6.9], [3.148, 7.397, 8.104], [1.824, 9.548, 8.428], [3.17, 6.574, 6.699], [3.683, 3.306, 8.878], [4.172, 9.455, 9.494], [5.682, 9.263, 11.884], [8.287, 2.185, 13.427], [9.16, 6.938, 11.422], [3.712, 3.146, 10.567], [4.613, 7.172, 10.627], [0.199, 6.823, 6.449], [8.494, 9.266, 7.021], [4.538, 7.1, 5.971], [6.724, 8.22, 5.45], [4.391, 1.88, 11.14], [2.079, 4.479, 13.188], [7.877, 6.436, 7.084], [0.592, 8.653, 9.015], [2.068, 3.209, 10.815], [10.077, 9.801, 9.498], [9.021, 0.405, 9.956], [0.287, 6.888, 11.442], [6.541, 8.927, 13.286], [7.638, 0.006, 9.259], [7.851, 6.301, 12.147], [5.668, 9.022, 14.612], [3.407, 5.007, 6.951], [8.854, 4.558, 8.878], [0.849, 7.465, 12.829], [5.357, 8.448, 6.388], [8.331, 5.0, 13.059], [4.016, 9.436, 6.73], [2.141, 1.491, 14.572], [8.147, 7.855, 6.239], [7.968, 3.675, 6.62], [6.979, 1.038, 6.912], [7.304, 10.127, 7.733], [0.982, 0.335, 14.542], [5.298, 5.749, 10.378], [7.763, 10.009, 13.532], [4.506, 4.257, 7.866], [0.11, 7.644, 7.851], [5.345, 5.358, 8.78], [7.173, 7.427, 13.072], [3.329, 9.028, 8.178], [9.567, 7.525, 5.471], [6.842, 2.643, 7.248], [7.979, 3.393, 11.154], [10.365, 0.485, 13.366], [3.11, 8.749, 12.059], [8.799, 0.655, 13.071], [4.389, 4.584, 11.047], [3.109, 3.725, 15.716], [6.79, 5.828, 11.002], [1.237, 4.091, 11.926], [2.936, 7.045, 14.284], [1.748, 9.424, 14.272], [10.752, 2.938, 24.547], [1.939, 9.137, 20.218], [7.198, -0.363, 18.458], [10.751, 9.628, 23.021], [5.501, 8.51, 22.734], [5.709, 3.261, 18.633], [5.604, 2.703, 20.571], [5.5, 5.788, 22.535], [5.502, 3.259, 22.725], [7.249, 2.939, 24.544], [2.453, 1.217, 19.747], [9.001, 8.514, 22.728], [5.788, 9.34, 19.735], [7.251, 4.377, 23.015], [10.753, 5.744, 24.486], [10.749, 0.495, 24.498], [2.401, 4.63, 19.047], [2.0, 8.509, 22.73], [3.792, 3.512, 20.922], [5.156, 0.936, 19.406], [2.0, 7.036, 24.118], [3.896, 9.29, 20.723], [6.895, 1.671, 18.053], [9.002, 3.264, 22.732], [6.552, 7.417, 19.698], [10.803, 4.423, 20.914], [1.458, 7.276, 19.93], [8.314, 7.266, 20.524], [5.509, 0.538, 22.537], [9.001, 5.791, 22.532], [3.748, 8.184, 24.549], [7.432, 9.51, 20.964], [4.854, 9.318, 17.838], [0.374, 6.404, 17.219], [10.307, 2.172, 17.203], [2.001, 1.79, 24.123], [9.002, 3.453, 20.039], [5.5, 7.038, 24.121], [9.722, 0.501, 18.313], [2.034, 9.506, 18.277], [10.753, 4.375, 23.015], [3.752, 5.742, 24.49], [2.005, 5.786, 22.532], [10.749, 8.186, 24.545], [3.751, 9.623, 23.02], [6.456, 9.51, 16.498], [7.25, 5.745, 24.489], [7.251, 8.187, 24.547], [9.002, 0.543, 22.537], [1.782, 3.005, 20.26], [2.003, 3.256, 22.728], [10.747, 9.778, 20.97], [3.752, 2.936, 24.546], [3.752, 4.374, 23.016], [9.0, 7.041, 24.117], [5.502, 1.791, 24.119], [3.754, 0.494, 24.49], [9.09, 0.205, 20.205], [1.997, 0.536, 22.54], [7.146, 4.092, 20.912], [10.77, 3.522, 18.64], [7.251, 9.629, 23.022], [3.425, 0.471, 18.176], [4.128, 1.275, 16.4], [6.915, 0.898, 16.215], [9.001, 1.79, 24.124], [1.909, 1.848, 17.232], [10.242, 1.945, 20.547], [7.255, 0.496, 24.498], [8.016, 8.348, 16.423], [7.625, 1.746, 20.102], [0.682, 5.67, 19.078], [10.624, 0.356, 15.893], [5.057, 1.471, 13.468], [8.46, 2.935, 17.963], [1.232, 5.153, 15.349], [4.087, 6.36, 20.401], [9.05, 5.666, 19.495], [4.463, 5.005, 17.575], [8.013, 5.701, 17.03], [4.49, 5.261, 13.895], [0.735, 5.392, 11.078], [10.395, 3.435, 15.68], [1.277, 2.501, 8.295], [9.281, 8.455, 19.403], [10.125, 8.884, 17.265]]}, "run_times": ["melt and quench of 2 cells with the learned potential PET-MAD, 64 runs (158 atoms): 2,806 to 4,915 s each on 4 vCPUs (AMD EPYC, Intel Xeon).", "r²SCAN relaxation, 125 runs (158 atoms): 82 to 870 s each on 16 vCPUs (AMD EPYC, Intel Xeon).", "HSE06 single point, 4 runs (158 atoms): 416 to 994 s each on 16 vCPUs (AMD EPYC, Intel Xeon)."]}